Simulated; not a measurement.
{"formula": "BaMg2CoGa", "space_group": "P4/mmm", "property": "altermagnetism and spin splitting", "method": {"name": "r²SCAN", "program": "dft", "known_error": "Its classing of a given order agreed with a second analysis for all 137 antiferromagnets in our tests, so it is as sure as the calculated order and structure."}, "notes": ["The remaining notes are on the crystal's structure and ground state.", "r²SCAN puts the magnetic metals Cr, Fe and Co too low in energy beside many of their compounds, so one that has been made can seem unstable, most of all where that element is among its competing phases."], "caution": "The crystal's structure or ground state is in some doubt; see the notes after the results.", "values": {"is_altermagnet": false, "largest_spin_moment_within_a_sphere_μB": 1.18}, "structure": {"cell": {"a": 5.005, "c": 4.737}, "sites": [["Ba", "1a", 0, 0, 0], ["Mg", "2e", 0, 0.5, 0.5], ["Co", "1d", 0.5, 0.5, 0.5], ["Ga", "1c", 0.5, 0.5, 0]], "relaxed_in": "r²SCAN", "starting_structure": "a calculated one from the Alexandria database"}, "ground_state": {"method": "r²SCAN", "program": "dft", "energy_above_hull_meV_per_atom": 140, "magnetic_order": "antiferromagnetic"}, "notes_on_the_results": {"notes": ["In the calculated order, spins are opposed in all of the Co–Co pairs at 4.74 Å and in all at 5.01 Å. The real crystal's pattern can be another.", "It isn't an altermagnet, since a translation takes one spin's atoms to the other's, which makes the two spins' bands the same at every k-point. None of the orders that were searched is one.", "The remaining notes are on the crystal's structure and ground state.", "Only some starts reach its moments, and DFT often gives such a metal moments that the real one lacks, so this one's may not be real."]}}